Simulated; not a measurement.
{"formula": "In3AlSb4", "space_group": "P-43m", "property": "point defect", "of": {"defect": "In on Al's site"}, "method": {"name": "HSE06 supercell at one k-point, with the atoms held where r²SCAN+rVV10 left them after a search in PBEsol, and corrected for its size", "program": "VASP 6.6.1, with our DFT code for the band gap and the permittivities, and pydefect 0.10.1 for the correction", "known_error": "This sort of defect wasn't checked systematically, but donors' levels deeper than 0.1 eV were 0.3 eV from measured ones on average, and anion vacancies' 0.5 eV."}, "notes": ["Charges from +2 to −2 were calculated, in a supercell of 48 atoms whose images lie 11.1 Å apart. There, at one mean-value k-point, away from Γ, VASP relaxed twelve defect structures with PBEsol, and then, with r²SCAN+rVV10, the best at each charge that the defect held. A relaxation stops, often at its first step in the second functional, once it is predicted to gain under 4 meV more in the first or 8 meV in the second, and that gain is counted. One that runs out of steps may have up to 50 meV left. The size correction (after Kumagai and Oba) uses a static permittivity of 15.2.", "An electron that might trap itself beside it wasn't sought. Only the nearest neighbours are listed, so longer bonds may be left out.", "The remaining notes are on the crystal's structure and ground state.", "Without spin–orbit coupling, a narrow gap in r²SCAN+rVV10 of a compound of Sb, Te, Hg or Tl can be too wide as well as too narrow.", "With spin–orbit coupling a gap in r²SCAN+rVV10 is usually too narrow, so it needn't be nearer the real one than the gap without."], "structure": {"cell": {"a": 6.427}, "sites": [["In", "3c", 0, 0.5, 0.5], ["Al", "1a", 0, 0, 0], ["Sb", "4e", 0.2415, 0.2415, 0.2415]], "relaxed_in": "r²SCAN+rVV10", "starting_structure": "an ordered model of a disordered alloy, made by putting other elements into a structure from the Materials Project or the Crystallography Open Database and relaxing it with the learned potential PET-OMat"}, "values": {"host_band_gap_eV": 0.84, "stable_charges": [0], "transition_levels": []}, "ground_state": {"method": "r²SCAN+rVV10", "program": "our DFT code", "energy_above_hull_meV_per_atom": 6, "magnetic_order": "none"}, "notes_on_the_results": {"notes": ["VASP then ran HSE06 on one of the defect's structures and on the perfect cell, with the atoms held. Those are the states that were stable in r²SCAN or might become so, and the hybrid hasn't tested any other charge. The valence-band top is the perfect cell's highest level, moved by r²SCAN's step from its k-point to the true top, and the gap of 0.8 eV is HSE06's by our DFT code. These values leave out spin–orbit coupling, which narrows the ground state's gap by 0.21 eV.", "The defect is neutral at every Fermi level, with no level found in the gap. No positive state was found to be stable in the gap. No negative state was found to be stable in the gap.", "Counting from the valence-band top, the study from r²SCAN+rVV10's energies, in the same gap, has no level in the gap.", "At a charge of 0, it has 4 Sb at 2.82 Å, where Al had 4 Sb at 2.69 Å.", "The remaining notes are on the crystal's structure and ground state.", "Another structure of this formula, one built by analogy with a form of In₃GaSb₄, in space group I-42m, lies 5 meV per atom below the crystal."]}, "run_times": {"this_property": ["Our DFT code, r²SCAN single point, 2 runs (8 atoms): 11 s (32 k-points) and 18 s (128 k-points) on 4 vCPUs (Intel Xeon).", "Our DFT code, r²SCAN single point with band energies, 3 runs (8 atoms, 5×5×5 k-mesh): from 14 s (bands at 4 k-points) to 20 s (bands at 36 k-points) on 4 vCPUs (Intel Xeon), summing to 49 s.", "Our DFT code, HSE06 single point with band energies (8 atoms, 54 k-points, bands at 2 k-points): 29 s on 16 vCPUs (AMD EPYC).", "Our DFT code, r²SCAN DFPT Γ-point phonons, permittivity and Born charges with their ground state (8 atoms, 128 k-points, 128-point k-mesh for the density and further k-points of its own for the field's response): 39 s on 16 vCPUs (AMD EPYC).", "pydefect, finite-size charge corrections, 11 runs: 2 to 3 s each on 4 vCPUs (Intel Xeon), summing to 25 s.", "Its runs, timed or not, include those on the perfect crystal, and the semilocal search for the defect's structures."]}}